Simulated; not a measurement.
{"formula": "SnTe", "space_group": "Pm-3m", "property": "Mössbauer parameters", "of": {"nucleus": "119Sn"}, "method": {"name": "r²SCAN+rVV10", "program": "dft", "known_error": "In our tests its isomer shifts missed 27 measured ones by 0.12 mm/s on average, and its splittings were typically a quarter off, and too large for tin(II)."}, "notes": ["The parameters are for atoms at rest. Velocities are for the γ ray of 23.87 keV.", "The isomer shift is against CaSnO₃ or SnO₂, from the density at the nucleus by a straight line that is fitted to the measured shifts of 27 sites. How well it ranks similar crystals hasn't been tested.", "The values leave out spin–orbit coupling.", "The remaining notes are on the crystal's structure and ground state.", "A real form can lie above another if it is made at high pressure or temperature. DFT can also misrank two forms, as r²SCAN puts rutile above anatase, and hcp Co above bcc."], "structure": {"cell": {"a": 3.855}, "sites": [["Sn", "1a", 0, 0, 0], ["Te", "1b", 0.5, 0.5, 0.5]], "relaxed_in": "r²SCAN+rVV10", "starting_structure": "a calculated one from the Materials Project"}, "values": {"sites": {"Sn": {"isomer_shift_mm_per_s": 3.42, "quadrupole_splitting_mm_per_s": 0}}}, "ground_state": {"method": "r²SCAN+rVV10", "program": "dft", "energy_above_hull_meV_per_atom": 286, "magnetic_order": "none"}, "notes_on_the_results": {"notes": ["By Löwdin's projections, Sn's valence shell holds 1.89 s and 1.95 p electrons. These counts move charge from anions to cations, so they compare only between sites with like neighbours, and to about 0.03 electron. In a few test crystals an s electron was worth about +3.6 mm/s of shift, and a p electron −0.4.", "The remaining notes are on the crystal's structure and ground state.", "The crystal lies 286 meV per atom above another structure of this formula, a measured one (COD 4031692) in space group Fm-3m."]}, "run_times": {"this_property": ["r²SCAN+rVV10 single point with electric field gradients, 2 runs (2 atoms): 4 s (6,912 k-points) and 9 s (19,652 k-points) on 4 vCPUs (AMD EPYC).", "r²SCAN+rVV10 single point (2 atoms, 3,456 k-points): 4 s on 4 vCPUs (AMD EPYC).", "Together these used 68 vCPU-seconds."]}}